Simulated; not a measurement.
{"formula": "Ti10CoSb5", "space_group": "I422", "property": "orbital make-up of the electronic states", "method": {"name": "r²SCAN, with Löwdin's projections of the states", "program": "our DFT code", "known_error": "In our tests on 61 crystals, our DFT code and VASP agreed within 0.05 eV on a centre and 1 point on a share nine times in ten, but another choice of orbitals often changes a share by 10 to 60% of itself, and typically moves a centre by 0.1 eV, or by 0.3 for an early metal's d and 0.7 for a metal's p."}, "notes": ["Our DFT code projects the states on free atoms' orbitals, made orthogonal by Löwdin's method, and our own script averages over energy, so counts and shares are approximate.", "A shell's centre is the mean energy of the middle 80% of its filled states, over all its element's atoms, and its marks are the means around their 10% and 90% points. Its count includes its share of the bonds, so a formally empty shell has one too.", "Energies are from the Fermi level, and states are counted down to −12 eV, or −17 for Ti 3d, Sb 5s and Sb 5p. A shell may have gaps between its marks, so its centre is a mean and needn't be a level. Weight in a distant band can pull a mark far out, and the centre too.", "Densities of states are of both spins, and are converged to about 5%, except beside narrow peaks and in dips. Those at the Fermi level are averaged over about 0.1 eV, so beside a steep edge they take in its tail.", "The rest of the states lies in shells that aren't named, such as most elements' outer s, or in no orbital, as between the atoms. Most metals' empty p shells aren't projected on, so their neighbours' counts and shares take in part of that weight.", "These states are calculated without spin–orbit coupling, which would split Sb 5p.", "The remaining notes are on the crystal's structure and ground state.", "r²SCAN puts the magnetic metals Cr, Fe and Co too low in energy beside many of their compounds, so one that has been made can seem unstable, most of all where that element is among its competing phases.", "r²SCAN can give a metal moments that are too large, or that the real one lacks, and can choose the wrong order."], "caution": "The crystal's structure or ground state is in some doubt; see the notes after the results.", "values": {"filled_shells": {"Ti 3d": {"electrons_per_atom": 3.0, "centre_eV": -1.44, "lower_mark_eV": -4.4, "upper_mark_eV": -0.3}, "Co 3d": {"electrons_per_atom": 7.8, "centre_eV": -2.26, "lower_mark_eV": -3.6, "upper_mark_eV": -0.8}, "Sb 5s": {"electrons_per_atom": 1.5, "centre_eV": -10.49, "lower_mark_eV": -11.3, "upper_mark_eV": -8.0}, "Sb 5p": {"electrons_per_atom": 3.8, "centre_eV": -3.89, "lower_mark_eV": -5.6, "upper_mark_eV": -2.2}}, "states_at_the_fermi_level_per_eV_per_atom": 0.76, "mean_states_per_eV_per_atom_in_ranges_from_the_fermi_level": {"−1.5 to 0 eV": 1.02, "−0.3 to 0 eV": 0.88, "0 to 0.3 eV": 0.66, "0 to 1.5 eV": 0.93}, "shares_at_the_fermi_level_percent": {"Ti 3d": 86, "Co 3d": 5, "Sb 5p": 2, "the rest": 7}, "states_at_the_fermi_level_per_eV_per_atom_of_its_element": {"Ti 3d": 1.04, "Co 3d": 0.63, "Sb 5s": 0.007, "Sb 5p": 0.056}}, "structure": {"cell": {"a": 10.45, "c": 5.228}, "sites": [["Ti", "4c", 0, 0.5, 0], ["Ti", "16k", 0.0748, 0.2177, 0.2384], ["Co", "2a", 0, 0, 0], ["Sb", "2b", 0, 0, 0.5], ["Sb", "8j", 0.1636, 0.6636, 0.25]], "relaxed_in": "r²SCAN", "starting_structure": "a calculated one, made by putting other elements into a structure from the Materials Project or the Crystallography Open Database and relaxing it with the learned potential PET-OMat"}, "ground_state": {"method": "r²SCAN", "program": "our DFT code", "energy_above_hull_meV_per_atom": 5, "magnetic_order": "antiferromagnetic", "kind_of_order_is_decided_in_this_method": false}, "notes_on_the_results": {"notes": ["Within 1.5 eV of the Fermi level the density of states, per eV and atom and averaged over about 0.1 eV, is highest (1.52) at −0.80 eV. It stays above half of that from −1.28 to −0.03 eV. Within 1.5 eV of the Fermi level it is lowest (0.46) at −1.40 eV.", "The remaining notes are on the crystal's structure and ground state.", "The magnetic order is undecided, since the lowest states are too close to rank with confidence.", "A non-collinear magnetic order, of which none was calculated, is likely to be lower.", "In its magnetic order, a distortion shifts atoms by up to 0.01 Å, which is averaged out in the structure that is given."]}, "run_times": {"this_property": ["Our DFT code, r²SCAN single point with density of states (32 atoms, 100 k-points, 567-point k-mesh for the density of states, spin-polarised): 13 min on 16 vCPUs (AMD EPYC)."]}}